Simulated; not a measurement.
{"formula": "AgCu2SbS4", "space_group": "I-42m", "property": "relaxed structure and formation energy", "method": {"name": "r²SCAN", "program": "dft", "known_error": "On compounds other than oxides and halides in our tests, it missed measured formation enthalpies by 0.06 eV per atom and volumes by 1.6% on average. Its competing phases and elements may have used any of our builds. Put on one zero, their energies agreed within 0.13 meV per atom in nine of ten, but about one magnetic run in fifty ended in another state."}, "notes": ["A learned potential took the relaxation's first steps, and DFT finished it. No distortion of lower symmetry was looked for, except any that an order of spins or orbitals brings, so the crystal may be unstable against one.", "The values with spin–orbit coupling rest on a further run, with no atom moved. All the others leave it out.", "The hull is built from a list of measured and predicted phases of these elements, in the same method. Most of those were relaxed by a learned potential and then loosely by DFT, which in a few left the potential's cell as it was.", "In our tests the cohesive energies of 22 transition metals missed by 0.4 eV per atom on average, and a compound carries its elements' errors in proportion.", "The formation energy is relative to fcc Ag, fcc Cu, rhombohedral Sb and orthorhombic S₈.", "Our list of phases has no other structure of this formula, so none was compared.", "r²SCAN puts Cu's and Ag's filled d levels too high, so such a compound's gap is typically 0.6 to 1.1 eV too narrow, and can close."], "caution": "Some of these results are doubtful; see the notes after them.", "structure": {"cell": {"a": 5.579, "c": 10.71}, "sites": [["Ag", "2a", 0, 0, 0], ["Cu", "4d", 0, 0.5, 0.25], ["Sb", "2b", 0, 0, 0.5], ["S", "8i", 0.2402, 0.2402, 0.3603]], "relaxed_in": "r²SCAN", "before_relaxation": {"source": "a calculated one from the Alexandria database", "space_group": "I-42m", "cell": {"a": 5.618, "c": 10.854}, "sites": [["Ag", "2a", 0, 0, 0], ["Cu", "4d", 0, 0.5, 0.25], ["Sb", "2b", 0, 0, 0.5], ["S", "8i", 0.2416, 0.2416, 0.3599]]}}, "values": {"formation_energy_eV_per_atom": -0.264, "energy_above_hull_meV_per_atom": 18, "cohesive_energy_eV_per_atom": 3.39, "band_gap_eV": 0.0, "states_at_fermi_level_per_eV_per_atom": 0.003, "unenhanced_sommerfeld_coefficient_mJ_per_K2_per_mol_of_atoms": 0.007, "density_g_per_cm3": 4.83, "volume_Å3_per_atom": 20.83, "magnetic_order": "none", "formation_energy_with_spin_orbit_eV_per_atom": -0.261, "band_gap_with_spin_orbit_eV": 0.0, "states_at_fermi_level_with_spin_orbit_per_eV_per_atom": 0.003, "dimensions_of_bonding": 3, "is_polar": false, "nearest_neighbours_Å": {"Cu–S": 2.3, "Sb–S": 2.41, "Ag–S": 2.54}, "neighbours": {"Ag": "4 S at 2.54 Å [AgS₄ tetrahedron]", "Cu": "4 S at 2.30 Å [CuS₄ tetrahedron, angles 105 to 118°]", "Sb": "4 S at 2.41 Å [SbS₄ tetrahedron, angles 103 to 113°]", "S": "2 Cu at 2.30 Å, 1 Sb at 2.41 Å and 1 Ag at 2.54 Å"}, "shortest_distances_of_other_pairs_Å": {"Ag–Cu": 3.87, "Cu–Sb": 3.87, "Ag–Sb": 3.94, "Cu–Cu": 3.94}, "lowest_mixture_of_other_formulas": [{"formula": "Cu9Sb4S12", "space_group": "R3", "share_of_atoms": 0.625, "formation_energy_eV_per_atom": -0.347, "structure_is_by_analogy": true}, {"formula": "Ag3SbS3", "space_group": "P2_1/c", "share_of_atoms": 0.175, "formation_energy_eV_per_atom": -0.218, "structure_is_from": "the Materials Project"}, {"formula": "AgS2", "space_group": "Pa-3", "share_of_atoms": 0.15, "formation_energy_eV_per_atom": -0.08, "structure_is_by_analogy": true}, {"formula": "CuS", "space_group": "R-3m", "share_of_atoms": 0.05, "formation_energy_eV_per_atom": -0.293, "structure_is_from": "our own calculations"}], "energy_above_that_mixture_meV_per_atom": 18}, "notes_on_the_results": {"notes": ["The states at the Fermi level are averaged over about 0.1 eV. The mesh of k-points doesn't resolve so few, so they and the Sommerfeld coefficient are only rough.", "Through its 4 S, Ag shares corners with 8 Cu and 4 Sb. Through its 4 S, Cu shares corners with 4 Ag, 4 Cu (Cu–S–Cu 118°) and 4 Sb. Through its 4 S, Sb shares corners with 4 Ag and 8 Cu.", "The CuS in the mixture lies 8 meV per atom below a measured form, which is in space group P6_3/mmc (COD 9009723).", "No lower state came from starting with parallel spins.", "Any gap is under 0.05 eV, as the valence and conduction bands touch or nearly do. They are at most 0.01 eV apart.", "With spin–orbit coupling any gap is at most 0.01 eV."]}, "run_times": {"relaxation_and_ground_state": ["The learned potential PET-MAD, first guess at the structure, which DFT may not use (8 atoms): 12 s on 4 vCPUs (AMD EPYC).", "r²SCAN single point, 5 runs (8 atoms): from 8 s (200 k-points, light settings) to 55 s (600 k-points) on 4 vCPUs, summing to 99 s.", "r²SCAN relaxation (8 atoms, 245 k-points, 4 steps): 26 s on 4 vCPUs (Intel Xeon Platinum 8488C).", "r²SCAN single point with band energies (8 atoms, 245 k-points, bands at 128 k-points): 3 s on one H100 GPU.", "r²SCAN single point with band energies, 3 runs (8 atoms, 245 k-points): from 8 s (bands at 15 k-points) to 45 s (bands at 399 k-points) on 4 vCPUs, summing to 62 s.", "r²SCAN single point with density of states (8 atoms, 147 k-points, 1,176-point k-mesh for the density of states): 3 s on one H100 GPU.", "r²SCAN+SOC single point with density of states (8 atoms, 147 k-points, 1,176-point k-mesh for the density of states): 6 s on one H100 GPU.", "r²SCAN+SOC single point with band energies (8 atoms, 147 k-points, bands at 10 k-points): 27 s on 4 vCPUs (Intel Xeon 6975P-C).", "Together these used 15 vCPU-minutes and 12 s of an H100."]}}